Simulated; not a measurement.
{"formula": "GdCrOS2", "space_group": "C2/m", "property": "electric field gradients and quadrupole couplings", "method": {"name": "r²SCAN", "program": "dft", "known_error": "In our tests on 74 crystals, none a known magnet or with a U, 83 quadrupole couplings lay typically 10% from the measured ones, but small ones can be far off, and in four salts with nearly degenerate d orbitals Fe's Mössbauer splittings were mostly 1.6 to 3 times too large."}, "notes": ["The gradients are for atoms at rest. Vzz is the tensor's principal value of largest size. A coupling is the size of eQVzz/h, for the isotope's tabulated quadrupole moment Q (Stone, IAEA, INDC(NDS)-0833, 2021). A site's number counts its element's sites in the structure's order.", "Spin–orbit coupling is left out, which can move the gradients at and beside Gd. In our tests it moved some heavy elements' by next to nothing, and Bi's in Bi₂Se₃ by over half.", "The gradient at Gd is less sure than the known error says: in our tests on three metals, Gd's was 0.4 to 1.6 times the measured one.", "The gradients are those of the magnetic state, whose order, uneven filling of the orbitals or slight distortion can give a site a gradient or an asymmetry that the structure's symmetry forbids. Where it makes a site's atoms differ, the largest is given. An NQR line leaves out the hyperfine field of that order, which would split it.", "The remaining notes are on the crystal's structure and ground state.", "r²SCAN can choose the wrong magnetic order, or give one to a crystal that really has none."], "caution": "The crystal's structure or ground state is in some doubt; see the notes after the results.", "values": {"sites": {"Gd": {"Vzz_1e21_V_per_m2": 18.7, "asymmetry": 0.25, "isotope": "155Gd", "quadrupole_coupling_size_MHz": 575, "highest_NQR_line_MHz": 290}, "Cr1": {"Vzz_1e21_V_per_m2": 1.75, "asymmetry": 0.59, "isotope": "53Cr", "quadrupole_coupling_size_MHz": 6.36, "highest_NQR_line_MHz": 3.36}, "Cr2": {"Vzz_1e21_V_per_m2": -6.7, "asymmetry": 0.13, "isotope": "53Cr", "quadrupole_coupling_size_MHz": 24.3, "highest_NQR_line_MHz": 12.2}, "O": {"Vzz_1e21_V_per_m2": 3.55, "asymmetry": 0.12, "Vzz_axis": "towards a neighbouring Cr", "isotope": "17O", "quadrupole_coupling_size_MHz": 2.2, "highest_NQR_line_MHz": 0.658}, "S1": {"Vzz_1e21_V_per_m2": -3.42, "asymmetry": 0.3, "isotope": "33S", "quadrupole_coupling_size_MHz": 5.74, "highest_NQR_line_MHz": 2.91}, "S2": {"Vzz_1e21_V_per_m2": -4.62, "asymmetry": 0.67, "isotope": "33S", "quadrupole_coupling_size_MHz": 7.74, "highest_NQR_line_MHz": 4.15}}}, "structure": {"cell": {"a": 11.404, "b": 3.627, "c": 7.818, "beta": 90.58}, "sites": [["Gd", "4i", 0.2353, 0, 0.2955], ["Cr", "2a", 0, 0, 0], ["Cr", "2d", 0, 0.5, 0.5], ["O", "4i", 0.333, 0, 0.5619], ["S", "4i", 0.0473, 0, 0.6993], ["S", "4i", 0.3616, 0, 0.9687]], "relaxed_in": "r²SCAN", "starting_structure": "a calculated one, made by putting other elements into a structure from the Materials Project or the Crystallography Open Database and relaxing it with the learned potential PET-OMat"}, "ground_state": {"method": "r²SCAN", "program": "dft", "energy_above_hull_meV_per_atom": 1, "magnetic_order": "antiferromagnetic"}, "notes_on_the_results": {"notes": ["By Löwdin's projections, O's p orbital along the axis of Vzz holds 1.62 electrons, and the two across it 1.68 each on average. These counts move charge from anions to cations, so they compare only between sites with like neighbours, and to about 0.03 electron. In our tests an imbalance of under 0.2 electron followed the gradient poorly.", "The remaining notes are on the crystal's structure and ground state.", "Without a U, the gap in r²SCAN of a compound with moments on an open d shell can be several times too narrow."]}, "run_times": {"this_property": ["r²SCAN single point with electric field gradients (20 atoms, 120 k-points, spin-polarised): 81 s on 16 vCPUs (Intel Xeon).", "r²SCAN single point (20 atoms, 120 k-points, spin-polarised): 98 s on 16 vCPUs (Intel Xeon).", "Together these used 48 vCPU-minutes."]}}